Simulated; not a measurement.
{"formula": "Nb3Te", "space_group": "Pm-3n", "property": "pair of antisites", "of": {"defect": "Nb and Te on each other's sites", "charge": 0}, "method": {"name": "r²SCAN supercell, relaxed in a fixed cell", "program": "dft", "known_error": "It wasn't checked against measurement; in seven tests a larger cell changed it by up to 0.34 eV, and may change it by more where the two atoms aren't neighbours or leave their sites."}, "notes": ["Two nearby atoms of unlike elements, from among Nb and Te, were exchanged in a supercell of 64 atoms that repeats every 10.5 Å, and all atoms were relaxed in the fixed cell.", "The values leave out spin–orbit coupling.", "The remaining notes are on the crystal's structure and ground state.", "The measured crystal that matches it was made under high pressure, and may be only metastable at normal pressure."], "structure": {"cell": {"a": 5.269}, "sites": [["Nb", "6c", 0.25, 0, 0.5], ["Te", "2a", 0, 0, 0]], "relaxed_in": "r²SCAN", "starting_structure": "a measured one from the Crystallography Open Database"}, "values": {"energy_to_exchange_two_nearby_atoms_eV": 2.03}, "ground_state": {"method": "r²SCAN", "program": "dft", "energy_above_hull_meV_per_atom": 29, "magnetic_order": "none"}, "notes_on_the_results": {"notes": ["The pair is Nb–Te (2.95 Å), whose exchange takes 2.03 eV.", "The mean distance to the atoms that were nearest to each site goes from 2.84 to 2.95 Å with Te on Nb's site (3 Nb and 3 Te, which end at 2.65 to 3.40 Å) and from 2.95 to 2.93 Å with Nb on Te's site (1 Te and 11 Nb, which end at 2.65 to 3.14 Å). One Te atom moves by 0.6 Å.", "A learned potential (PET-OMat) gave DFT its first guess, and found no other low minimum by pushing the atoms around this pair, leaving aside any in which it goes back."]}, "run_times": {"this_property": ["The learned potential PET-OMat, relaxations of a supercell with an antisite pair (64 atoms, 1 defect position): 20 s on 16 vCPUs (Intel Xeon).", "r²SCAN relaxation in a fixed cell, 2 runs (64 atoms, 3×3×3 k-mesh): 75 s (4 steps) and 93 s (5 steps) on 16 vCPUs (AMD EPYC).", "r²SCAN single point, 3 runs (64 atoms): from 2.3 min (3×3×3 k-mesh, spin-polarised) to 4.1 min (128 k-points) on 16 vCPUs (AMD EPYC), summing to 9.0 min.", "r²SCAN single point, 2 runs (8 atoms): 6 s (6×6×6 k-mesh) and 10 s (1,024 k-points) on 4 vCPUs (AMD EPYC).", "Together these used 3.3 vCPU-hours.", "Its runs, timed or not, include those on the perfect crystal."]}}